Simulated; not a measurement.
{"material": "NiBi", "space_group": "P6_3/mmc (194)", "method": "Plane-wave PAW DFT in our DFT code, on a perfect, fully ordered crystal, which may really be disordered, or stable only at another pressure or temperature. The main method, r²SCAN, relaxed it at 0 K within its space group, and searched its primitive cell for a lower electronic or magnetic state. Its Fermi surface is in r²SCAN, PBEsol, LAK (the meta-GGA of Lebeda, Aschebrock and Kümmel), HSE06 and r²SCAN with spin–orbit coupling, all from that structure and any moments, with no further search. Spin–orbit coupling is left out unless it's named. The interpolated bands were cut into sheets at a row of energies, for a thermal mean at 295 K, and Chambers's formula was summed over the electrons' semiclassical orbits on them, without magnetic breakdown. Except in any section on phonons, the scattering isn't calculated. Every state is assumed to have either the same mean free path λ or the same relaxation time, whose size then cancels from the weak-field Hall coefficient. In r²SCAN with spin–orbit coupling the sheets are the program's coarser ones, since the run with the usual ones failed. The Hall tensors for assumed scattering in r²SCAN with spin–orbit coupling, at 295 K, and any bands' parts of them, come instead from further runs, in which our own code summed the weak-field limit of Chambers's formula over the sheets' triangles, with no orbits. Those sheets were cut at the usual accuracy, though in r²SCAN with spin–orbit coupling without the program's optional refinement.", "definitions": "The Hall tensor R is that of E = (R B) × J, and is negative for electrons. Its mean is a third of its trace. The Hall density is 1/|eR|, from that mean, and counts the carriers only for a single round pocket. ρλ is the resistivity times an equal path, and its mean is that of the mean conductivity. The Hall mobility is the size of the mean R over the mean resistivity, so in an anisotropic metal it mixes directions. It's left out where the anisotropy is extreme, or puts it above the mobility for every choice of axes. The ballistic conductance is per area of the named plane. x lies along a, y in the plane of a and b, and z at right angles to both.", "tests": "Our tests, as shares of a Hall tensor's largest component (or of 0.5e-10 m³/C, if that is more), for assumed scattering: in the main method, finer meshes and sheets moved about 4,000 metals' tensors at 0 K by a median 0.3%, about one in 100 by over 10%, and the worst by 56%. Our own sum over the triangles stands in for the orbits where the usual sheets failed, where ρλ differs over tenfold between directions, or where the tensors at 0 and 295 K lie very far apart. In PBEsol, VASP with BoltzTraP2 repeated 131 cells of up to 8 atoms within a median 2.5% for equal paths and 5% for equal times, though a tenth were over about 20% off, and the worst 73%. The finer settings moved the mean transverse magnetoresistance at 100 T nm by a median 0.3% of itself and up to 20%, where it's over 0.001%. HSE06's k-mesh is twice as coarse as the others', and neither it nor the phonons' meshes were tested.", "lab_check": "Our Hall coefficients missed their lab check, which was fixed beforehand for equal paths. In 15 nonmagnetic compounds at room temperature, two of them silicides and none an aluminide, the main method's differed from the measured ones by a median 59%, with one sign wrong, and 5 of 14 elements' signs were wrong too. For equal times the compounds' differed by 57%, with no sign wrong. With the phonons' own scattering they differed by 39%, with no sign wrong, in the 14 that gave a value. Most of the measurements are of films or were read off figures, and three doubtful ones were left out. Other studies of three of our worst misses, which we looked for only afterwards, differ from those used by up to tenfold and lie nearer to ours, so these figures may overstate our errors up to twofold.", "series": ["The Bi–Ni system: Hall coefficients", "Crystals in P6_3/mmc with 2 Bi and 2 X in the primitive cell: Hall coefficients", "Crystals in P6_3/mmc with 2 Ni and 2 X in the primitive cell: Hall coefficients"], "doubts": ["Some of these results are doubtful; see the notes after them."], "with_the_phonons'_scattering": {"method": "The linearised Boltzmann equation was solved at 295 K, at each functional's own 0 K lattice and without spin–orbit coupling, with harmonic phonons and their couplings from density-functional perturbation theory. It leaves out thermal expansion, anharmonicity, defects and all other scattering. The mean free path is ρλ over the resistivity, averaged over three axes.", "by_method": {"r²SCAN": {"Hall_coefficient_1e-10_m3_C": {"field along a": -0.793, "field along c": -1.8, "mean": -1.13}, "resistivity_uohm_cm": {"along a": 9.27, "along c": 12.6, "mean": 10.2}, "mean_free_path_nm": 8.85, "Hall_mobility_cm2_V_s": 11.0, "cell_lengths_A": [4.117, 4.117, 5.241]}, "PBEsol": {"Hall_coefficient_1e-10_m3_C": {"field along a": -0.723, "field along c": -1.53, "mean": -0.992}, "resistivity_uohm_cm": {"along a": 8.43, "along c": 12.2, "mean": 9.39}, "mean_free_path_nm": 9.27, "Hall_mobility_cm2_V_s": 11.0, "cell_lengths_A": [4.107, 4.107, 5.165]}, "RPBE": {"Hall_coefficient_1e-10_m3_C": {"field along a": -0.854, "field along c": -1.58, "mean": -1.09}, "resistivity_uohm_cm": {"along a": 10.0, "along c": 14.8, "mean": 11.2}, "mean_free_path_nm": 8.11, "Hall_mobility_cm2_V_s": 9.8, "cell_lengths_A": [4.223, 4.223, 5.305]}}, "the_resistivity's_lab_check": "This method missed its lab check. At room temperature the main method differed from the measured phonon-limited resistivities of 10 compounds by a factor of 1.6 on average (7 too low). Studies of one compound can differ by 70%. It differed from 16 less certain values, most of which include defects' resistance, by a factor of 1.9 on average (15 too low)."}, "Hall_coefficient_at_295_K_for_assumed_scattering_1e-10_m3_C": {"r²SCAN": {"equal_mean_free_paths": {"field along a": -0.589, "field along c": -1.35, "mean": -0.842}, "equal_relaxation_times": {"field along a": -0.578, "field along c": -1.52, "mean": -0.892}}, "PBEsol": {"equal_mean_free_paths": {"field along a": -0.676, "field along c": -1.23, "mean": -0.862}, "equal_relaxation_times": {"field along a": -0.627, "field along c": -1.38, "mean": -0.878}}, "LAK": {"equal_mean_free_paths": {"field along a": -0.465, "field along c": -1.54, "mean": -0.824}, "equal_relaxation_times": {"field along a": -0.492, "field along c": -1.59, "mean": -0.857}}, "HSE06": {"equal_mean_free_paths": {"field along a": -0.686, "field along c": -1.75, "mean": -1.04}, "equal_relaxation_times": {"field along a": -0.515, "field along c": -1.12, "mean": -0.718}}, "r²SCAN with spin–orbit coupling": {"equal_mean_free_paths": {"field along a": -0.376, "field along c": -1.81, "mean": -0.856}, "equal_relaxation_times": {"field along a": -0.583, "field along c": -2.29, "mean": -1.15}}}, "its_mean_for_equal_paths": {"sign": "All 5 methods with a value have it negative, though they share that assumption.", "range_across_methods_1e-10_m3_C": 0.216, "as_percent_of_their_mean_size": 24.0}, "from_that_mean": {"r²SCAN": {"sign": "as of electrons", "Hall_density_1e22_per_cm3": 7.41, "Hall_density_per_atom": 1.43, "Hall_mobility_for_each_nm_of_path_cm2_V_s": 0.931}, "PBEsol": {"sign": "as of electrons", "Hall_density_1e22_per_cm3": 7.24, "Hall_density_per_atom": 1.39, "Hall_mobility_for_each_nm_of_path_cm2_V_s": 0.968}, "LAK": {"sign": "as of electrons", "Hall_density_1e22_per_cm3": 7.57, "Hall_density_per_atom": 1.46, "Hall_mobility_for_each_nm_of_path_cm2_V_s": 0.893}, "HSE06": {"sign": "as of electrons", "Hall_density_1e22_per_cm3": 5.99, "Hall_density_per_atom": 1.15, "Hall_mobility_for_each_nm_of_path_cm2_V_s": 1.09}, "r²SCAN with spin–orbit coupling": {"sign": "as of electrons", "Hall_density_1e22_per_cm3": 7.3, "Hall_density_per_atom": 1.4, "Hall_mobility_for_each_nm_of_path_cm2_V_s": 0.851}}, "by_band_in_r²SCAN_for_equal_paths": {"about": "The bands near the Fermi level, upwards in energy, but for those with next to no part. Two that a screw axis sticks together on a face of the zone count as one.", "bands": [{"percent_of_the_conductivity": 14.8, "part_of_the_mean_Hall_coefficient_1e-10_m3_C": 0.723}, {"percent_of_the_conductivity": 85.2, "part_of_the_mean_Hall_coefficient_1e-10_m3_C": -1.56}]}, "magnetoresistance": {"about": "The rise of the resistivity in a field, in % and to no finer than 0.001, for equal paths. It depends only on the field times the path. A mean is over fields and currents along x, y and z. These values have no lab check.", "transverse_mean": {"r²SCAN": {"100 T nm": 0.94, "1000 T nm": 28.0}, "PBEsol": {"100 T nm": 0.94, "1000 T nm": 28.0}, "LAK": {"100 T nm": 0.96, "1000 T nm": 29.0}, "HSE06": {"100 T nm": 0.91, "1000 T nm": 28.0}, "r²SCAN with spin–orbit coupling": {"100 T nm": 1.0, "1000 T nm": 34.0}}, "longitudinal_mean": {"r²SCAN": {"100 T nm": 0.46, "1000 T nm": 12.0}, "PBEsol": {"100 T nm": 0.45, "1000 T nm": 12.0}, "LAK": {"100 T nm": 0.48, "1000 T nm": 13.0}, "HSE06": {"100 T nm": 0.48, "1000 T nm": 13.0}, "r²SCAN with spin–orbit coupling": {"100 T nm": 0.34, "1000 T nm": 11.0}}, "in_r²SCAN_at_100_T_nm": {"field along x": {"current along x": 0.43, "current along y": 0.84, "current along z": 1.0}, "field along y": {"current along x": 0.84, "current along y": 0.44, "current along z": 1.0}, "field along z": {"current along x": 0.96, "current along y": 0.96, "current along z": 0.51}}}, "Fermi_surface": {"r²SCAN": {"rho_lambda_1e-16_ohm_m2": {"along a": 8.44, "along c": 10.6, "mean": 9.05}, "mean_speed_1e5_m_s": 7.59, "ballistic_conductance_1e15_S_m2": {"(0001)": 0.792, "(10-10)": 0.859, "(11-20)": 0.881, "(10-11)": 0.828}}, "PBEsol": {"rho_lambda_1e-16_ohm_m2": {"along a": 8.18, "along c": 10.8, "mean": 8.9}, "mean_speed_1e5_m_s": 7.34, "ballistic_conductance_1e15_S_m2": {"(0001)": 0.784, "(10-10)": 0.882, "(11-20)": 0.903, "(10-11)": 0.843}}, "LAK": {"rho_lambda_1e-16_ohm_m2": {"along a": 8.77, "along c": 10.3, "mean": 9.23}, "mean_speed_1e5_m_s": 7.55, "ballistic_conductance_1e15_S_m2": {"(0001)": 0.804, "(10-10)": 0.834, "(11-20)": 0.855, "(10-11)": 0.811}}, "HSE06": {"rho_lambda_1e-16_ohm_m2": {"along a": 8.99, "along c": 10.8, "mean": 9.52}, "mean_speed_1e5_m_s": 10.2, "ballistic_conductance_1e15_S_m2": {"(0001)": 0.777, "(10-10)": 0.81, "(11-20)": 0.834, "(10-11)": 0.787}}, "r²SCAN with spin–orbit coupling": {"rho_lambda_1e-16_ohm_m2": {"along a": 9.4, "along c": 11.7, "mean": 10.0}, "mean_speed_1e5_m_s": 6.54, "ballistic_conductance_1e15_S_m2": {"(0001)": 0.709, "(10-10)": 0.773, "(11-20)": 0.79, "(10-11)": 0.748}}}, "at_0_K": {"Hall_coefficient_1e-10_m3_C": {"r²SCAN": {"equal_mean_free_paths": {"field along a": -0.59, "field along c": -1.35, "mean": -0.844}, "equal_relaxation_times": {"field along a": -0.594, "field along c": -1.56, "mean": -0.915}}}, "largest_change_of_a_component_with_finer_meshes_and_sheets_in_r²SCAN": {"equal_mean_free_paths": {"1e-10_m3_C": 0.002, "percent_of_the_largest_component": 0.2}, "equal_relaxation_times": {"1e-10_m3_C": 0.005, "percent_of_the_largest_component": 0.3}}}, "second_code": {"method": "VASP 6.6.1's PBEsol bands on the same structure, interpolated by BoltzTraP2 and summed at 295 K by our own code. That interpolation converges slowly where bands cross, so its values on a coarser mesh are given too.", "Hall_coefficient_1e-10_m3_C_from_4374_distinct_k_points": {"equal_mean_free_paths": {"field along a": -0.678, "field along c": -1.23, "mean": -0.86}, "equal_relaxation_times": {"field along a": -0.649, "field along c": -1.48, "mean": -0.924}}, "Hall_coefficient_1e-10_m3_C_from_1960_distinct_k_points": {"equal_mean_free_paths": {"field along a": -0.694, "field along c": -1.21, "mean": -0.867}, "equal_relaxation_times": {"field along a": -0.607, "field along c": -1.56, "mean": -0.925}}, "largest_difference_from_dft's_PBEsol_as_percent_of_its_largest_component": {"equal_mean_free_paths": 0.7, "equal_relaxation_times": 6.9}}, "copper_calculated_likewise": {"Hall_coefficient_at_295_K_1e-10_m3_C": {"with_the_phonons'_scattering": {"r²SCAN": -0.399, "PBEsol": -0.389, "RPBE": -0.477}, "equal_mean_free_paths": {"r²SCAN": -0.357, "PBEsol": -0.358, "LAK": -0.35, "HSE06": -0.375}, "equal_relaxation_times": {"r²SCAN": -0.452, "PBEsol": -0.453, "LAK": -0.444, "HSE06": -0.472}}, "transverse_magnetoresistance_at_100_T_nm_percent": {"r²SCAN": 0.027, "PBEsol": 0.027, "LAK": 0.027, "HSE06": 0.028}}, "structure_in_r²SCAN": {"conventional_cell": {"lengths_A": [4.1171, 4.1171, 5.2414], "angles_deg": [90.0, 90.0, 120.0]}, "primitive_vectors_A": [[4.1171, 0.0, 0.0], [-2.0585, 3.5655, 0.0], [0.0, 0.0, 5.2414]], "fractional_sites": [["Ni", 0.0, 0.0, 0.0], ["Ni", 0.0, 0.0, 0.5], ["Bi", 0.3333, 0.6667, 0.25], ["Bi", 0.6667, 0.3333, 0.75]]}, "notes_on_the_results": {"doubts": ["In HSE06 the program warned of a possible lower state, with a gap or unpaired spins, though true metals can get that warning too. None was searched for."]}, "run_times": ["r²SCAN relaxation of the crystal, with a search for lower electronic states, in our DFT code (4 atoms): 31 s on 32 vCPUs (AMD EPYC).", "r²SCAN Fermi sheets at 295 K, with their orbits in a magnetic field, in our DFT code (4 atoms): 225 s on 16 vCPUs (AMD EPYC).", "r²SCAN Fermi sheets at 0 K, with their orbits in a magnetic field, in our DFT code, 2 runs (4 atoms): 23 to 32 s each on 16 vCPUs (AMD EPYC).", "PBEsol Fermi sheets at 295 K, with their orbits in a magnetic field, in our DFT code (4 atoms): 133 s on 16 vCPUs (AMD EPYC).", "LAK Fermi sheets at 295 K, with their orbits in a magnetic field, in our DFT code (4 atoms): 236 s on 16 vCPUs (Intel Xeon).", "HSE06 Fermi sheets at 295 K, with their orbits in a magnetic field, in our DFT code (4 atoms): 339 s on 16 vCPUs (Intel Xeon).", "r²SCAN with spin–orbit coupling Fermi sheets at 295 K, with their orbits in a magnetic field, in our DFT code, in which at least one calculation stopped for want of memory: 178 s on 16 vCPUs (Intel Xeon).", "r²SCAN with spin–orbit coupling Fermi sheets at 295 K, with their orbits in a magnetic field, in our DFT code (4 atoms): 42 s on 16 vCPUs (Intel Xeon).", "r²SCAN phonons and their Hall coefficient, in our DFT code (4 atoms): 432 s on 32 vCPUs (AMD EPYC).", "PBEsol relaxation of the crystal, with a search for lower electronic states, in our DFT code (4 atoms): 36 s on 32 vCPUs (Intel Xeon).", "PBEsol phonons and their Hall coefficient, in our DFT code (4 atoms): 375 s on 32 vCPUs (Intel Xeon).", "RPBE relaxation of the crystal, with a search for lower electronic states, in our DFT code (4 atoms): 24 s on 32 vCPUs (AMD EPYC).", "RPBE phonons and their Hall coefficient, in our DFT code (4 atoms): 289 s on 32 vCPUs (AMD EPYC).", "r²SCAN with spin–orbit coupling Fermi sheets at 295 K, for the sum over their triangles, in our DFT code (4 atoms): 86 s on 16 vCPUs (Intel Xeon)."]}